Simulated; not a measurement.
{"material": "amorphous Ba₀.₈Be₀.₂O₁ on GaN", "family": "amorphous insulators on GaN and silicon carbide", "design": {"channel": "GaN", "host": "Ba", "guest": "Be", "share": 0.2, "nitrogen": 0}, "what": "one cell of amorphous Ba₀.₈Be₀.₂O₁", "formula": "Ba40Be10O50", "method": "Quenched from the melt with the learned potential PET-MAD, which also gave the vibrations, and relaxed with its cell in r²SCAN (our DFT code). The gap with vibrations is from one snapshot, so its difference from the gap at rest is noisy. A gap is at Γ. It passes over one filled level for every 20 anions, and up to as many empty ones that are spread over fewer than ten atoms. Our DFT code is version 0.2.0, and VASP is version 6.6.1, in our patched build r10. PET-MAD gives forces in two ways, as the gradient of its energy and by a quicker direct prediction, which needn't agree with it. This cell was quenched with the gradient, and the glasses in the method's own check against measurements with the direct forces. The optical permittivity is from r²SCAN in VASP.", "check_against_measurements": {"summary": "Barriers for holes were compared with 18 photoemission values from three groups, mostly of simple oxides on GaN. A change of insulator within one group's values was 0.63 eV off, against 1.03 eV for predicting no change, but among the metal oxides alone it was hardly better than predicting no change. Barriers for electrons failed the same check (1.6 eV off, no better than no change), and oxynitrides, the interface's own dipole and the other properties are unchecked.", "properties": {"barrier for holes": {"bar": "missed, with an error in a change of 0.63 eV, where 0.5 was allowed and predicting no change gives 1.03", "least_change_taken_as_resolved": "0.65 eV"}}, "failed": {"barrier for electrons": "an error in a change of 1.63 eV, against a bar of 0.50 and 1.60 for predicting no change"}}, "known_limit": "Against 12 measured cases on GaN and SiC, ten of this method's conduction edges were within about 0.8 eV, as often high as low. MgO's was about 3 eV too low, and that of an oxide of Al and Ti 1.5 eV too high. So a change in the barrier for electrons between insulators was no better than predicting none.", "caveats": ["By our own rule, a cell is partly crystallised if its cations' strongest Bragg peak is over half a perfect crystal's. Glassy ones have 0.15 to 0.4 of it, and some lie between.", "The hybrid's gaps of these glasses can miss those of real films by about 2 eV either way. Silica's is 9.9 eV against a measured 8.9 (Afanas'ev and Stesmans, 2000), and MgO's barriers on GaN are 2.3 eV for holes and 0.1 for electrons, against a measured 1.2 and 2.8 (Supardan and colleagues, 2019)."], "quench_ps": 13.8, "partly_crystallised": false, "density_g_cm3": 4.759, "optical_permittivity_zz": 3.371, "gap_ev": {"r2scan": 2.386, "hse06": 3.27, "dielectric_dependent_pbe0": 4.362, "dielectric_dependent_pbe0_with_vibrations": 4.028}, "cations": {"Ba": {"anions_around": 4.9, "median_bond_angstrom": 2.654}, "Be": {"anions_around": 3.0, "median_bond_angstrom": 1.555}}, "largest_force_left_ev_angstrom": 0.029, "structure_from_learned_potential": {"lattice_angstrom": [[13.05, 0.0, 0.0], [0.0, 13.05, 0.0], [0.0, 0.0, 13.05]], "sites_fractional": [["Ba", 0.1499, 0.7726, 0.1559], ["O", 0.0987, 0.6877, 0.7534], ["O", 0.5006, 0.0465, 0.9271], ["Ba", 0.3816, 0.1392, 0.7805], ["Ba", 0.1443, 0.5526, 0.3697], ["Ba", 0.688, 0.5047, 0.187], ["Ba", 0.1954, 0.7231, 0.5954], ["Ba", 0.4289, 0.8766, 0.5921], ["O", 0.611, 0.6942, 0.2409], ["O", 0.8297, 0.0605, 0.1149], ["O", 0.8425, 0.3653, 0.8461], ["Ba", 0.6122, 0.7216, 0.045], ["O", 0.5344, 0.8472, 0.9162], ["Ba", 0.5077, 0.4189, 0.9715], ["O", 0.3144, 0.6343, 0.3136], ["Ba", 0.6485, 0.9971, 0.0712], ["Ba", 0.9491, 0.7026, 0.8591], ["O", 0.5189, 0.9654, 0.7442], ["Ba", 0.842, 0.2749, 0.6741], ["Ba", 0.077, 0.2422, 0.434], ["O", 0.7591, 0.9227, 0.709], ["O", 0.2991, 0.0208, 0.538], ["Ba", 0.1008, 0.18, 0.7769], ["O", 0.2464, 0.3111, 0.7783], ["Ba", 0.8172, 0.081, 0.2976], ["Ba", 0.294, 0.0003, 0.3308], ["Be", 0.5142, 0.9481, 0.8606], ["O", 0.3635, 0.8185, 0.4011], ["Ba", 0.7815, 0.3757, 0.3885], ["Ba", 0.4018, 0.3125, 0.2739], ["Ba", 0.8356, 0.2178, 0.9827], ["O", 0.4413, 0.1354, 0.3203], ["Ba", 0.315, 0.5711, 0.1183], ["Be", 0.9523, 0.4068, 0.8302], ["Ba", 0.7527, 0.5317, 0.8629], ["Ba", 0.557, 0.2059, 0.4737], ["O", 0.0182, 0.369, 0.7376], ["Ba", 0.9414, 0.9598, 0.7313], ["O", 0.3244, 0.4859, 0.9452], ["O", 0.1102, 0.957, 0.6141], ["Ba", 0.0481, 0.9115, 0.4255], ["O", 0.897, 0.1278, 0.8032], ["Be", 0.5288, 0.1607, 0.9566], ["O", 0.1665, 0.7638, 0.3644], ["O", 0.9592, 0.7154, 0.1112], ["Ba", 0.6459, 0.7831, 0.7409], ["Ba", 0.7131, 0.594, 0.5443], ["Be", 0.9153, 0.3011, 0.1996], ["O", 0.1742, 0.9553, 0.1534], ["O", 0.8311, 0.3835, 0.1888], ["Be", 0.3051, 0.1369, 0.5586], ["Be", 0.1893, 0.3718, 0.2318], ["Ba", 0.193, 0.8713, 0.837], ["O", 0.4801, 0.4738, 0.1607], ["O", 0.9315, 0.2452, 0.304], ["Ba", 0.1736, 0.5034, 0.8112], ["Ba", 0.9758, 0.4881, 0.0862], ["O", 0.6425, 0.1773, 0.9748], ["O", 0.2353, 0.0662, 0.8778], ["O", 0.1091, 0.078, 0.3618], ["Be", 0.5197, 0.0587, 0.2784], ["O", 0.3374, 0.7625, 0.7097], ["Be", 0.1878, 0.0357, 0.5823], ["Be", 0.8464, 0.7101, 0.0732], ["O", 0.7831, 0.8119, 0.0751], ["O", 0.5727, 0.5893, 0.9012], ["Ba", 0.9487, 0.9219, 0.0605], ["O", 0.8042, 0.6469, 0.7176], ["Ba", 0.5424, 0.8422, 0.3354], ["Ba", 0.4007, 0.6869, 0.8713], ["O", 0.1879, 0.1595, 0.5926], ["Ba", 0.2684, 0.3617, 0.5993], ["O", 0.8335, 0.435, 0.5609], ["Ba", 0.8083, 0.7417, 0.2872], ["O", 0.6126, 0.7872, 0.5323], ["O", 0.391, 0.2107, 0.5741], ["O", 0.2849, 0.7713, 0.0099], ["Ba", 0.9751, 0.5355, 0.6366], ["O", 0.9821, 0.2835, 0.1028], ["O", 0.1622, 0.5295, 0.5683], ["Ba", 0.4983, 0.5694, 0.3469], ["O", 0.7924, 0.6083, 0.0456], ["O", 0.4844, 0.979, 0.1948], ["O", 0.1543, 0.4759, 0.1843], ["O", 0.7048, 0.1484, 0.5885], ["Ba", 0.2603, 0.2958, 0.9772], ["O", 0.2339, 0.28, 0.1709], ["O", 0.574, 0.3913, 0.389], ["Ba", 0.7221, 0.9538, 0.5184], ["O", 0.0105, 0.8807, 0.8892], ["O", 0.991, 0.5037, 0.8881], ["Ba", 0.6794, 0.0853, 0.7692], ["O", 0.8593, 0.9036, 0.3856], ["O", 0.6246, 0.0413, 0.334], ["O", 0.7732, 0.5714, 0.3643], ["Ba", 0.0937, 0.1417, 0.1752], ["O", 0.4399, 0.2373, 0.9482], ["Be", 0.2856, 0.741, 0.3602], ["Ba", 0.3463, 0.9636, 0.0443], ["O", 0.2068, 0.3647, 0.3528]]}, "structure_after_r2scan": {"lattice_angstrom": [[13.267, 0.103, 0.268], [0.103, 12.775, 0.262], [0.268, 0.262, 13.154]], "sites_fractional": [["Ba", 0.1472, 0.7756, 0.1613], ["O", 0.0953, 0.6967, 0.751], ["O", 0.5118, 0.0501, 0.9161], ["Ba", 0.3829, 0.1403, 0.776], ["Ba", 0.1306, 0.5622, 0.375], ["Ba", 0.6795, 0.4864, 0.2075], ["Ba", 0.1991, 0.7429, 0.5923], ["Ba", 0.4381, 0.8749, 0.5974], ["O", 0.6131, 0.6876, 0.2518], ["O", 0.8068, 0.0556, 0.1106], ["O", 0.8527, 0.3713, 0.8521], ["Ba", 0.6023, 0.7073, 0.053], ["O", 0.5228, 0.8449, 0.9284], ["Ba", 0.5115, 0.4118, 0.9765], ["O", 0.2955, 0.6403, 0.292], ["Ba", 0.6418, 0.9879, 0.061], ["Ba", 0.9497, 0.7021, 0.8621], ["O", 0.528, 0.9553, 0.7436], ["Ba", 0.8471, 0.2811, 0.6845], ["Ba", 0.0712, 0.2413, 0.4407], ["O", 0.7668, 0.9237, 0.7096], ["O", 0.2958, 0.0101, 0.5429], ["Ba", 0.1042, 0.1801, 0.7791], ["O", 0.2499, 0.3101, 0.7704], ["Ba", 0.7976, 0.0897, 0.2881], ["Ba", 0.3018, 0.9884, 0.3364], ["Be", 0.5169, 0.9447, 0.8603], ["O", 0.3738, 0.789, 0.4082], ["Ba", 0.798, 0.3672, 0.3982], ["Ba", 0.3903, 0.317, 0.2751], ["Ba", 0.8321, 0.2191, 0.9862], ["O", 0.4384, 0.1383, 0.315], ["Ba", 0.2978, 0.5598, 0.1103], ["Be", 0.9621, 0.41, 0.8352], ["Ba", 0.7546, 0.5328, 0.8704], ["Ba", 0.5572, 0.2092, 0.4679], ["O", 0.0249, 0.3723, 0.7404], ["Ba", 0.9455, 0.9572, 0.7349], ["O", 0.3278, 0.4863, 0.9355], ["O", 0.0964, 0.9587, 0.597], ["Ba", 0.0414, 0.9216, 0.4148], ["O", 0.8992, 0.1281, 0.8037], ["Be", 0.5292, 0.1662, 0.945], ["O", 0.172, 0.7775, 0.3745], ["O", 0.9415, 0.7164, 0.1135], ["Ba", 0.6547, 0.7784, 0.744], ["Ba", 0.7241, 0.5943, 0.5372], ["Be", 0.9161, 0.2842, 0.1989], ["O", 0.1915, 0.9591, 0.1638], ["O", 0.8206, 0.3543, 0.1899], ["Be", 0.3037, 0.1296, 0.5586], ["Be", 0.1792, 0.3879, 0.2357], ["Ba", 0.1935, 0.8629, 0.847], ["O", 0.4761, 0.4831, 0.1602], ["O", 0.9408, 0.2325, 0.3053], ["Ba", 0.1788, 0.5109, 0.8015], ["Ba", 0.9639, 0.4863, 0.0923], ["O", 0.6379, 0.1976, 0.9571], ["O", 0.2417, 0.0599, 0.8773], ["O", 0.1324, 0.0852, 0.3676], ["Be", 0.5194, 0.0584, 0.2822], ["O", 0.3369, 0.7625, 0.7134], ["Be", 0.1814, 0.0335, 0.5743], ["Be", 0.8339, 0.7078, 0.0688], ["O", 0.7699, 0.8107, 0.0578], ["O", 0.5744, 0.5877, 0.8977], ["Ba", 0.9349, 0.9214, 0.0628], ["O", 0.8103, 0.6434, 0.7147], ["Ba", 0.5522, 0.8393, 0.3485], ["Ba", 0.4043, 0.6832, 0.873], ["O", 0.1881, 0.1578, 0.5914], ["Ba", 0.2641, 0.3609, 0.5893], ["O", 0.8536, 0.4355, 0.5586], ["Ba", 0.8073, 0.7403, 0.2785], ["O", 0.6243, 0.7869, 0.541], ["O", 0.3894, 0.203, 0.5691], ["O", 0.2756, 0.7657, 0.0134], ["Ba", 0.9801, 0.5431, 0.6387], ["O", 0.9838, 0.27, 0.1018], ["O", 0.1696, 0.5409, 0.5682], ["Ba", 0.4734, 0.5765, 0.3393], ["O", 0.785, 0.6015, 0.0513], ["O", 0.4946, 0.9754, 0.2017], ["O", 0.1284, 0.4909, 0.1956], ["O", 0.7109, 0.1593, 0.5815], ["Ba", 0.2599, 0.298, 0.9679], ["O", 0.2388, 0.3138, 0.1637], ["O", 0.5852, 0.4004, 0.3825], ["Ba", 0.7295, 0.9583, 0.5207], ["O", 0.0117, 0.88, 0.8983], ["O", 0.0013, 0.5036, 0.8938], ["Ba", 0.6807, 0.0873, 0.7654], ["O", 0.8556, 0.9115, 0.3696], ["O", 0.6139, 0.0405, 0.3506], ["O", 0.7993, 0.5661, 0.3622], ["Ba", 0.1137, 0.1506, 0.1829], ["O", 0.434, 0.2361, 0.9432], ["Be", 0.2842, 0.7381, 0.3586], ["Ba", 0.3521, 0.9596, 0.0421], ["O", 0.1962, 0.3699, 0.3541]]}, "run_times": ["r²SCAN and HSE06 on the channel's crystal in our DFT code (4 atoms): 11 s on 16 vCPUs (Intel Xeon).", "melt and quench of the insulator on the channel with PET-MAD, 10 runs (277 atoms): 682 to 1,529 s each on 16 vCPUs (AMD EPYC, Intel Xeon).", "r²SCAN relaxation of the stack in our DFT code, 10 runs (367 atoms): 481 to 1,798 s each on 16 vCPUs (AMD EPYC, Intel Xeon).", "melt, quench and vibrations of the glass with PET-MAD, on its energy's gradient, 6 runs (100 atoms): 2,608 to 2,852 s each on 4 vCPUs (AMD EPYC).", "r²SCAN relaxation of the glass in our DFT code, 6 runs (100 atoms): 169 to 615 s each on 16 vCPUs (AMD EPYC).", "levels of the glass in our DFT code, once with HSE06 and twice with dielectric-dependent PBE0, 6 runs (100 atoms): 311 to 388 s each on 16 vCPUs (AMD EPYC)."]}